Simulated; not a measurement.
{"material": "amorphous SiO₂/largely crystalline HfO₂ with an oxide layer of 50% Ge and 50% Li, at 3.6×10¹⁴ cations/cm²", "family": "thinner and thicker dipole layers between amorphous silica and largely crystalline hafnia", "design": {"dopant": "Li", "codopant": "Ge", "share": 50, "cations": 4}, "added_cations_1e14_per_cm2": {"Ge": 1.81, "Li": 1.81}, "method": "Learned potentials made this structure. NEP89 quenched the two films, and PET-MAD relaxed them, and then, with every mass set to 25 u, melted the middle of the stack at 5000 K, held it at 3200 K for 4.5 ps, cooled it to 1400 K in 9 ps and then to 100 K, and relaxed it. r²SCAN at 500 eV (PAW, Γ point, dipole correction) then relaxed it for up to 12 steps, towards 0.12 eV/Å. Atoms tagged 0 stayed where the potentials put them, and those tagged 2 moved as one body. The undoped stacks' and crystalline oxides' values were calculated beforehand in the DFT code, with the same PAW files. A threshold shift is the vacuum step of a blank, which is the same stack with a layer of HfO₂, less this stack's. The blank's layer has as many cations as this one. What HSE06 adds to the blank is taken from a blank with eight. No cell was tested for whether bonds still join the silica to the hafnia.", "check_against_measurements": "At this dose the method failed its check. With La, Al and Y, mean shifts from the blank were 0.165 V off, where predicting no shift gives 0.166, though the three came out in the measured order. From the stack with no layer, which wasn't the check's zero, they were 0.05 V off. The measured values were interpolated or scaled from other doses, and the other elements and quantities are unchecked at this one. No measured shift was compared for Ge. No measured shift was compared for Li.", "limits": "There is no silicon channel, gate metal or fixed charge, and the layer was put at the interface by hand. The potentials have no explicit long-range electrostatics. PET-MAD's energies favour large dipoles more than r²SCAN's do, so it probably exaggerates differences between layers. The slab's free faces can set its gap. The melt's height is fixed by an assumed volume for each oxide, which the added thickness mostly repeats.", "note": "This is one small glass. Its step scatters from glass to glass by 0.6 to 1.2 V, depending on the layer, so only the mean of many is a prediction. A state's shares are as the DFT code divides it among the atoms, and another division would give other shares.", "zero_of_the_shifts": "The blank only adds HfO₂ to HfO₂, which should shift nothing, yet its vacuum step lies 0.21 ± 0.05 V from that of the stack with no layer, for an unknown cause. So the zero of these shifts is unsure by about that much, and those from the blank were mostly more negative than the measured ones.", "threshold_shift_of_all_cells_V": {"mean": -0.476, "standard_error": 0.076, "cells": 126, "mean_from_the_stack_with_no_layer": -0.257}, "r2SCAN": {"vacuum_step_hafnia_less_silica_eV": -2.733, "slab_gap_eV": 2.215, "highest_filled_state_shares": {"Si": 0.05, "O": 0.93, "Hf": 0.0, "Ge": 0.0, "Li": 0.02}, "lowest_empty_state_shares": {"Si": 0.0, "O": 0.42, "Hf": 0.53, "Ge": 0.05, "Li": 0.0}, "threshold_shift_V": 1.399, "largest_force_left_eV_per_angstrom": 0.108, "dopants": {"Ge": {"effective_coordination_number": 4.4, "oxygen_bond_angstrom": 1.793, "share_of_its_oxygens_on_Si": 0.25, "share_of_its_oxygens_on_Hf": 0.62}, "Li": {"effective_coordination_number": 3.24, "oxygen_bond_angstrom": 1.97, "share_of_its_oxygens_on_Si": 0.62, "share_of_its_oxygens_on_Hf": 0.38}}, "Si_O_Si_bridges": 42, "oxygens_on_one_Si": 12, "O_O_bonds": 0}, "structure_from_the_learned_potentials": {"cell_angstrom": [10.5, 10.5, 28.0], "elements": "Si O O Si Si O O O O Si O O O Si O Si O Si O O O O Si O Si Si Si Si O O Si O O O Si Si Si Si O O O O Si O O O Si O O O O O O O O Si O O O O O O O O O Si O Si O Si O Si O O O Hf O O Hf O Hf Hf Hf O O Hf Hf O Hf O O O Hf O Hf O O O O O Hf Hf O O Hf O Hf O O O O O O Hf Hf O O Hf O O O O O Hf O Hf O O O Hf O Hf O O O Hf Hf O O Hf O O O O O Ge Li Ge O O O O Li", "tags": "011110101110101011011100011100110011010010000101001111111101111000100001212211212121211222211211112122212211112111122122121122222212211212112121111111111", "positions_angstrom": [[6.169, 8.598, 8.704], [1.166, 10.283, 11.287], [9.629, 3.145, 9.908], [10.122, 9.939, 10.954], [9.002, 4.622, 13.593], [3.147, 6.063, 6.944], [3.308, 5.747, 11.049], [7.966, 6.501, 6.201], [5.557, 8.09, 10.108], [6.171, 9.316, 13.964], [4.376, 5.454, 13.53], [3.481, 0.656, 8.364], [8.715, 3.13, 14.137], [1.668, 5.991, 7.634], [6.327, 8.561, 12.543], [1.436, 3.488, 6.335], [9.987, 7.747, 14.868], [2.123, 0.082, 12.525], [7.749, 8.847, 8.895], [2.557, 3.74, 13.584], [4.987, 1.248, 10.387], [1.279, 7.289, 11.79], [9.06, 3.06, 6.681], [9.16, 4.525, 7.325], [2.323, 1.757, 8.552], [10.192, 3.948, 11.171], [4.511, 5.178, 11.918], [1.789, 6.277, 10.714], [2.502, 4.258, 5.322], [5.231, 5.897, 5.544], [8.786, 7.846, 9.606], [8.934, 4.645, 11.977], [0.892, 1.212, 9.073], [1.892, 6.64, 9.114], [6.431, 7.473, 11.336], [0.996, 3.457, 13.653], [6.396, 6.218, 6.688], [3.392, 8.811, 14.367], [6.425, 4.864, 7.625], [9.197, 1.808, 7.714], [7.584, 9.271, 14.75], [5.918, 7.503, 7.544], [6.14, 3.351, 7.048], [2.119, 2.193, 6.999], [5.834, 2.175, 8.118], [2.901, 2.716, 9.763], [3.899, 4.96, 5.972], [3.227, 9.429, 12.896], [10.445, 3.09, 5.74], [4.702, 3.563, 6.299], [2.474, 7.451, 14.506], [3.0, 1.415, 12.158], [0.799, 4.967, 10.695], [0.411, 2.905, 12.244], [5.88, 5.981, 11.608], [3.859, 2.253, 11.027], [4.599, 3.56, 11.65], [9.266, 0.6, 10.19], [7.493, 2.953, 6.166], [4.842, 3.272, 14.93], [7.988, 7.276, 10.907], [10.108, 8.645, 10.004], [1.148, 0.07, 13.884], [9.209, 6.753, 8.532], [0.376, 6.528, 6.714], [5.028, 0.92, 8.782], [9.316, 9.675, 12.323], [9.854, 1.72, 9.197], [5.696, 10.062, 8.282], [9.309, 6.097, 7.084], [1.32, 4.409, 7.695], [3.748, 4.339, 14.503], [7.382, 10.027, 20.86], [7.308, 4.885, 17.869], [2.128, 2.292, 22.626], [5.632, 3.663, 21.15], [7.779, 7.679, 17.117], [1.893, 6.112, 18.894], [3.884, 6.247, 22.253], [2.115, 0.801, 19.069], [2.132, 3.662, 21.153], [7.445, 9.685, 17.853], [9.131, 8.913, 21.153], [5.051, 6.222, 18.808], [5.635, 5.102, 22.677], [7.361, 2.928, 18.382], [0.114, 0.637, 18.77], [7.38, 7.501, 20.669], [0.384, 6.248, 22.253], [0.379, 7.5, 20.669], [9.132, 7.543, 22.626], [2.338, 8.54, 19.115], [1.492, 0.67, 15.894], [5.634, 10.352, 22.676], [0.526, 7.884, 18.467], [2.991, 9.815, 15.578], [7.257, 2.39, 16.41], [9.264, 3.576, 19.092], [2.129, 7.542, 22.628], [0.702, 9.783, 17.336], [2.131, 8.912, 21.154], [7.384, 6.248, 22.252], [3.877, 7.5, 20.67], [8.462, 0.977, 18.324], [0.382, 0.999, 22.251], [0.382, 10.026, 20.863], [9.166, 6.401, 16.118], [3.55, 7.474, 17.116], [0.788, 2.478, 14.922], [0.835, 6.664, 16.699], [0.378, 2.25, 20.667], [9.858, 4.405, 16.555], [0.161, 4.881, 13.896], [9.487, 9.52, 14.224], [6.964, 6.617, 18.703], [9.132, 10.351, 22.676], [3.875, 2.25, 20.667], [5.448, 1.548, 15.657], [0.384, 4.777, 20.863], [2.133, 10.351, 22.677], [2.089, 3.591, 18.97], [5.629, 2.293, 22.622], [9.643, 6.322, 18.435], [3.392, 2.176, 18.571], [2.135, 5.1, 22.678], [3.882, 0.999, 22.251], [9.129, 2.293, 22.622], [3.882, 4.776, 20.863], [5.63, 7.543, 22.624], [9.132, 3.664, 21.151], [8.234, 5.686, 14.52], [7.383, 1.0, 22.249], [3.881, 10.026, 20.863], [5.689, 0.387, 14.079], [3.018, 4.982, 15.843], [5.631, 8.914, 21.152], [0.326, 4.618, 18.328], [7.378, 2.252, 20.666], [5.434, 2.909, 18.856], [9.329, 2.449, 15.868], [9.133, 5.102, 22.676], [9.376, 9.104, 19.026], [7.383, 4.779, 20.861], [9.692, 0.505, 15.549], [4.958, 8.48, 14.718], [2.475, 6.619, 16.04], [0.817, 6.881, 13.443], [3.447, 6.997, 18.884], [3.458, 1.636, 16.612], [5.918, 0.031, 16.954], [0.41, 1.993, 17.339], [6.127, 8.748, 18.967], [4.436, 9.21, 16.791]]}, "structure_after_r2SCAN": {"cell_angstrom": [10.5, 10.5, 28.0], "elements": "Si O O Si Si O O O O Si O O O Si O Si O Si O O O O Si O Si Si Si Si O O Si O O O Si Si Si Si O O O O Si O O O Si O O O O O O O O Si O O O O O O O O O Si O Si O Si O Si O O O Hf O O Hf O Hf Hf Hf O O Hf Hf O Hf O O O Hf O Hf O O O O O Hf Hf O O Hf O Hf O O O O O O Hf Hf O O Hf O O O O O Hf O Hf O O O Hf O Hf O O O Hf Hf O O Hf O O O O O Ge Li Ge O O O O Li", "tags": "011110101110101011011100011100110011010010000101001111111101111000100001212211212121211222211211112122212211112111122122121122222212211212112121111111111", "positions_angstrom": [[6.169, 8.598, 8.704], [1.182, 10.265, 11.299], [9.67, 3.144, 9.922], [10.132, 9.939, 10.962], [9.063, 4.468, 13.65], [3.147, 6.063, 6.944], [3.314, 5.753, 11.122], [7.966, 6.501, 6.201], [5.572, 8.076, 10.111], [6.233, 9.219, 13.986], [4.464, 5.334, 13.571], [3.481, 0.656, 8.364], [8.793, 2.96, 14.171], [1.668, 5.991, 7.634], [6.387, 8.538, 12.536], [1.436, 3.488, 6.335], [10.011, 7.596, 14.83], [2.176, 0.004, 12.521], [7.749, 8.847, 8.895], [2.632, 3.622, 13.63], [5.002, 1.231, 10.387], [1.283, 7.301, 11.785], [9.06, 3.06, 6.681], [9.16, 4.525, 7.325], [2.323, 1.757, 8.552], [10.256, 3.904, 11.199], [4.534, 5.144, 11.936], [1.804, 6.28, 10.721], [2.502, 4.258, 5.322], [5.231, 5.897, 5.544], [8.79, 7.848, 9.597], [9.002, 4.566, 12.045], [0.892, 1.212, 9.073], [1.892, 6.64, 9.114], [6.453, 7.447, 11.325], [1.073, 3.339, 13.696], [6.396, 6.218, 6.688], [3.45, 8.686, 14.343], [6.425, 4.864, 7.625], [9.197, 1.808, 7.714], [7.637, 9.151, 14.794], [5.918, 7.503, 7.544], [6.14, 3.351, 7.048], [2.119, 2.193, 6.999], [5.834, 2.175, 8.118], [2.9, 2.693, 9.785], [3.899, 4.96, 5.972], [3.281, 9.342, 12.887], [10.445, 3.09, 5.74], [4.702, 3.563, 6.299], [2.564, 7.308, 14.489], [3.051, 1.343, 12.172], [0.839, 4.95, 10.741], [0.484, 2.851, 12.265], [5.892, 5.966, 11.625], [3.87, 2.217, 11.032], [4.604, 3.531, 11.646], [9.276, 0.61, 10.215], [7.493, 2.953, 6.166], [4.903, 3.127, 15.003], [8.004, 7.246, 10.89], [10.105, 8.656, 10.003], [1.228, -0.037, 13.898], [9.209, 6.753, 8.532], [0.376, 6.528, 6.714], [5.028, 0.92, 8.782], [9.339, 9.669, 12.345], [9.854, 1.72, 9.197], [5.696, 10.062, 8.282], [9.309, 6.097, 7.084], [1.32, 4.409, 7.695], [3.836, 4.214, 14.536], [7.469, 9.712, 20.931], [7.396, 4.623, 17.985], [2.215, 1.976, 22.696], [5.719, 3.348, 21.221], [7.898, 7.445, 17.154], [1.985, 5.837, 18.859], [3.971, 5.931, 22.324], [2.204, 0.54, 19.138], [2.219, 3.346, 21.223], [7.517, 9.45, 17.87], [9.218, 8.598, 21.224], [5.137, 5.969, 18.861], [5.721, 4.786, 22.747], [7.438, 2.664, 18.452], [0.194, 0.405, 18.817], [7.467, 7.186, 20.74], [0.471, 5.933, 22.324], [0.466, 7.185, 20.739], [9.218, 7.228, 22.697], [2.428, 8.263, 19.182], [1.555, 0.495, 15.914], [5.72, 10.036, 22.746], [0.61, 7.651, 18.506], [3.029, 9.637, 15.592], [7.355, 2.184, 16.474], [9.35, 3.286, 19.162], [2.216, 7.226, 22.699], [0.773, 9.571, 17.406], [2.218, 8.597, 21.225], [7.47, 5.933, 22.323], [3.963, 7.185, 20.74], [8.528, 0.704, 18.388], [0.469, 0.684, 22.321], [0.469, 9.711, 20.933], [9.314, 6.23, 16.127], [3.672, 7.291, 17.152], [0.876, 2.331, 14.954], [0.928, 6.628, 16.673], [0.465, 1.934, 20.737], [9.984, 4.204, 16.612], [0.216, 4.745, 13.993], [9.533, 9.382, 14.224], [7.051, 6.378, 18.73], [9.219, 10.036, 22.747], [3.962, 1.934, 20.738], [5.524, 1.408, 15.737], [0.47, 4.462, 20.934], [2.219, 10.035, 22.748], [2.174, 3.304, 19.062], [5.716, 1.978, 22.692], [9.771, 6.059, 18.458], [3.475, 1.901, 18.64], [2.222, 4.785, 22.749], [3.969, 0.684, 22.322], [9.216, 1.978, 22.693], [3.969, 4.461, 20.934], [5.716, 7.227, 22.695], [9.219, 3.348, 21.221], [8.282, 5.487, 14.618], [7.47, 0.684, 22.32], [3.968, 9.71, 20.934], [5.754, 0.287, 14.152], [3.098, 4.864, 15.868], [5.718, 8.598, 21.223], [0.404, 4.335, 18.402], [7.464, 1.937, 20.737], [5.523, 2.654, 18.949], [9.422, 2.287, 15.888], [9.22, 4.786, 22.747], [9.448, 8.827, 19.099], [7.47, 4.463, 20.931], [9.792, 0.328, 15.586], [5.017, 8.364, 14.706], [2.572, 6.506, 16.042], [0.877, 6.776, 13.422], [3.534, 6.735, 18.903], [3.528, 1.44, 16.67], [5.971, -0.144, 17.039], [0.484, 1.777, 17.398], [6.234, 8.496, 19.02], [4.493, 9.034, 16.797]]}, "run_times": ["melt and quench of 2 cells with the learned potential PET-MAD, 64 runs (153 atoms): 1,897 to 5,195 s each on 4 vCPUs (AMD EPYC, Intel Xeon).", "r²SCAN relaxation, 127 runs (153 atoms): 91 to 842 s each on 16 vCPUs (AMD EPYC, Intel Xeon).", "HSE06 single point, 4 runs (153 atoms): 380 to 517 s each on 16 vCPUs (AMD EPYC)."]}